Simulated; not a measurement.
{"formula": "La6Fe13Sn", "space_group": "I4/mcm", "property": "Bader charges", "method": {"name": "r²SCAN, with Bader's analysis of the density", "program": "our DFT code", "known_error": "In our tests on over 100 crystals, our DFT code's and VASP's mean charges of an element differed by 0.01 e in the median, and by about 0.3 e at most, in perchlorates, where our DFT code's match a calculation with all the electrons."}, "notes": ["Sites are numbered by element in the order of the structure's list, and are given only where an element's atoms differ by 0.05 e or more.", "A Bader charge is not an oxidation state: in a salt it's usually smaller, and in an alloy it also counts how the atoms share the space.", "Our own script averages the atoms' charges, and gives any maximum of the density on a bond between two like atoms of a non-metal or metalloid to those atoms.", "Electrons between the atoms, as in an electride, count as an atom's unless the density has a maximum there.", "The values leave out spin–orbit coupling.", "The remaining notes are on the crystal's structure and ground state.", "r²SCAN puts the magnetic metals Cr, Fe and Co too low in energy beside many of their compounds, so one that has been made can seem unstable, most of all where that element is among its competing phases.", "r²SCAN can give a metal moments that are too large, or that the real one lacks, and can choose the wrong order."], "caution": "The crystal's structure or ground state is in some doubt; see the notes after the results.", "values": {"mean_charges_e": {"La": 1.02, "Fe": -0.31, "Sn": -2.02}, "charges_of_unlike_sites_e": {"La1": 1.18, "La2": 0.94, "Fe1": -0.17, "Fe2": -0.15, "Fe3": -0.54, "Fe4": -0.29}, "mean_basin_volumes_Å3": {"La": 27.4, "Fe": 15.2, "Sn": 43.1}}, "structure": {"cell": {"a": 8.138, "c": 24.48}, "sites": [["La", "8f", 0, 0, 0.106], ["La", "16l", 0.1618, 0.6618, 0.1847], ["Fe", "4d", 0, 0.5, 0], ["Fe", "16k", 0.0665, 0.2088, 0], ["Fe", "16l", 0.1105, 0.6105, 0.4113], ["Fe", "16l", 0.1792, 0.6792, 0.0555], ["Sn", "4a", 0, 0, 0.25]], "relaxed_in": "r²SCAN", "starting_structure": "a calculated one from the Materials Project"}, "ground_state": {"method": "r²SCAN", "program": "our DFT code", "energy_above_hull_meV_per_atom": 29, "magnetic_order": "antiferromagnetic", "kind_of_order_is_decided_in_this_method": false}, "notes_on_the_results": {"notes": ["The remaining notes are on the crystal's structure and ground state.", "The magnetic order is undecided, since the lowest states are too close to rank with confidence."]}, "run_times": {"this_property": ["Our DFT code, r²SCAN single point with Bader charges (80 atoms, 64 k-points, spin-polarised): 54 min on 16 vCPUs (AMD EPYC)."]}}